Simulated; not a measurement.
{"step": "Co(CH2CHCH)(CO)3* → Co(CO)3* + CH2CHCH*", "face": "CoSi(100)", "about": "Part of a network of reactions for the thermal atomic layer deposition of CoSi on itself. The slab was cut from the crystal at rev-vdW-DF2's lattice (a = 4.419 Å), and is 7.5 Å thick, with its lowest 50% of atoms held and Co and Si outermost. In rev-vdW-DF2 it had the lowest surface energy, by only 1 to 3%, of 29 endings of 6 low-index faces that aren't polar, each in its smallest cell, at chemical potentials midway between those of the film's equilibria with its two neighbouring solids. In rev-vdW-DF2's tests of this slab with Cl, CO and an adatom, a finer k-mesh than the energies' moved an energy of adsorption by up to 0.008 eV (0.5%), a wider cell (where the site was the same) by 0.005 eV (0.3%), and more held layers by 0.01 eV (0.7%), where the percentages are of those energies' mean size. The clean slab has no moment in rev-vdW-DF2, but r²SCAN+rVV10 has a magnetic state that is 20 meV an atom lower, which isn't used.", "method": "Plane-wave PAW DFT in our DFT code. rev-vdW-DF2 made the structures and vibrations, from starts that learned potentials proposed, and r²SCAN+rVV10, optB88-vdW and RPBE are single points on those structures. optB88-vdW is close kin to rev-vdW-DF2, so their agreement shows little, and RPBE has no dispersion, so it binds large fragments too weakly. A star marks what is adsorbed. Each fragment is alone in its cell on a clean face, where a film that grows is crowded and rough. Energies are electronic, with no zero-point energy unless they say so. The slab is Co64Si64, with its lowest 64 atoms held, in a cell of 1.56 nm² by 25 Å, with a dipole correction. Its k-mesh is 2×2 shifted for structures and 2×2 shifted for energies, which are extrapolated from a Gaussian smearing of 0.2 eV. Each energy had a search for lower electronic states. rev-vdW-DF2's also tested for a magnet, and the other methods have spin only where it found one. Wavenumbers are with the slab held still, so by the reduced mass the stretch of a bond to one of its atoms is too low, by up to about half where that atom is much the lighter. Reactants and products are each at their lowest found, and apart, from runs that aren't among those timed here. Atoms count as bonded within 1.22 times the sum of their covalent radii plus 0.1 Å, and hollows of different stacking aren't told apart.", "search": "The learned potential PET-MAD began 32 scans, and refined the lowest, which it also tried at 24 other places. Another learned potential climbed from 32 copies of the lowest tops. A second search began from a low pose of Co(CH2CHCH)(CO)3* that DFT had relaxed, and DFT also tried pulling that apart. DFT tried 3 of the lowest paths, and a lower one may exist. Moves between sites and conformers are taken to be faster than the step. One calculator jumped between all these structures, which is the likely cause of any warning on its trajectory's energy.", "known_errors": ["Against 15 barriers of small molecules on Ru, Rh, Ir and NiAl, derived from measurements (three are those of functionals that match molecular beams, one of them RPBE), the mean absolute error was 0.41 eV (46% of the mean size) in rev-vdW-DF2, 0.50 (55%) in r²SCAN+rVV10, 0.35 (39%) in optB88-vdW and 0.16 (18%) in RPBE. On average rev-vdW-DF2 put the 7 from the gas 0.56 eV (77%) too low, the 5 splittings on the surface 0.29 eV (31%) too low and the 3 recombinations 0.28 eV (22%) too high. In rev-vdW-DF2, 29 differences between them of over 0.2 eV (0.87 on average) were 58% off, and 86% had the right sign. So rev-vdW-DF2 missed our pass mark (0.2 eV and 25%, with differences under 50% off and 85% right in sign). RPBE met it. Trends between faces are barely tested. No measured case had a halogen, a precursor or a large ligand, or was on Mo or a silicide.", "In all 26 whole reactions that were checked against tabulated enthalpies (of metal halides, carbonyls and RuO₄), all four methods put the way from the gaseous precursor to the film too far uphill, by a mean 1.6 to 1.9 eV a molecule (47% to 57% of the mean size). Their spread doesn't show this error, and how it's shared among the steps is unknown.", "A random 162 steps were searched again on PET-MAD alone, about three times as hard and from another seed. In rev-vdW-DF2 its top was over 0.1 eV lower (about 14% of a typical barrier) in 24, and that much higher in 11. Only 10 of the lower ones were converged saddles that lead to the products, and those were at most 0.5 eV lower.", "As a test of the program alone, VASP made r²SCAN+rVV10 single points on the same structures for 1099 steps of smaller fragments without spin. Its barriers differed from our DFT code's by a mean 0.004 eV (0.6% of their mean size), and by at most 0.03."], "outcome": "On the lowest proposed path DFT found no saddle, and its start relaxed straight to the products. The top is no stationary point: DFT relaxed it with its reacting coordinates held where PET-MAD's path was highest, and with springs on any other bond within the adsorbate that was about to part. Its distances from the slab were held too, as a first relaxation slid away from that point or was otherwise unsound.", "reaction_energy_eV": {"rev-vdW-DF2": -0.88, "r²SCAN+rVV10": -0.92, "optB88-vdW": -0.93, "RPBE": -1.15, "range": "0.27 eV, 28% of their mean size (0.05 eV without RPBE)", "signs": "agree"}, "in_rev-vdW-DF2": {"apart": {"Co(CH2CHCH)(CO)3*": "Co to 2 Co and 3 Si; C to 1 Si; C to 1 Co (×3); C to 1 Co and 1 Si; O to 1 Co", "Co(CO)3*": "Co to 3 Co and 1 Si; C to 1 Co (×2)", "CH2CHCH*": "C to 1 Co and 1 Si; C to 1 Co (×2)"}, "along_the_path": {"top": {"eV_against_the_top_on_the_structures_mesh": 0.0, "parting_Co1–C2_Å": 2.18, "bonded": "Co to 1 Co and 1 Si; C to 1 Co and 1 Si; C to 1 Co (×3)"}, "after": {"eV_against_the_top_on_the_structures_mesh": -0.97, "parting_Co1–C2_Å": 3.22, "bonded": "Co to 2 Co and 2 Si; C to 1 Co and 1 Si; C to 1 Co (×4)"}}, "at_the_top": {"bonds_to_the_slab_Å": {"Co1–Si(s)": [2.35], "Co1–Co(s)": [2.55], "C2–Si(s)": [1.97], "C2–Co(s)": [2.23], "C4–Co(s)": [2.07], "C6–Co(s)": [2.15], "C13–Co(s)": [1.81]}, "own_bonds_Å": {"Co1–C2": 2.18, "C2–C4": 1.44, "C4–C6": 1.41, "Co1–C9": 1.75, "C9–O10": 1.15, "Co1–C11": 1.76, "C11–O12": 1.16, "Co1–C13": 2.06, "C13–O14": 1.18}, "bader_charge_e": -0.95, "bader_charges_e": {"Co1": 0.49, "C2": -0.72, "C4": -0.07, "C6": -0.14, "C9": 0.96, "O10": -1.1, "C11": 0.89, "O12": -1.12, "C13": 0.77, "O14": -1.1}, "work_function_eV": {"clean": 4.79, "with_it": 4.95}, "d_band_centre_of_the_bonded_atoms_when_clean_eV": -1.05, "largest_move_of_a_slab_atom_Å": 0.24, "wavenumbers_cm-1": "18 26 64 69 77 107 110 135 165 175 193 256 288 295 375 381 399 429 454 473 494 511 521 554 569 754 863 924 962 977 1066 1202 1245 1377 1462 1836 1959 2018 2975 3031 3038 3120", "structure_Å": "Co1 0.00 0.00 1.96; C2 1.68 -1.36 1.65; H3 1.13 -2.30 1.77; C4 3.00 -1.40 2.21; H5 3.29 -2.31 2.75; C6 3.93 -0.38 1.97; H7 3.59 0.65 1.89; H8 4.96 -0.50 2.33; C9 0.47 -0.28 3.63; O10 0.79 -0.42 4.72; C11 -1.69 0.28 2.40; O12 -2.71 0.56 2.85; C13 0.46 2.01 1.87; O14 0.68 2.70 2.80; Si(s) 1.20 -0.40 -0.01; Co(s) 0.26 1.72 0.10; Co(s) 3.34 -1.39 0.17"}}, "notes": ["Whatever has over nine atoms other than H is in a wider cell than the rest. Each energy is taken against its own cell's clean slab.", "Another path has a saddle in rev-vdW-DF2, at -0.04 eV from this top."], "run_times": ["a search for a fragment's poses with the learned potential PET-MAD (142 atoms): 1,610 s on 16 vCPUs (AMD EPYC).", "a search for a step's saddles with the learned potential PET-MAD, 2 runs (142 atoms): 4,313 to 5,542 s each on 16 vCPUs (AMD EPYC, Intel Xeon).", "rev-vdW-DF2 search for a saddle and its ends in our DFT code, with the learned potential PET-MAD choosing the steps, 5 runs (142 atoms): 2,503 to 7,142 s each on 16 vCPUs (AMD EPYC, Intel Xeon).", "rev-vdW-DF2 relaxation of a slab in our DFT code (128 atoms): 64 s on 16 vCPUs (AMD EPYC).", "rev-vdW-DF2 single point on a slab in our DFT code, with a search for lower electronic states, 3 runs (128 to 142 atoms): 55 to 5,162 s each on 16 vCPUs (AMD EPYC, Intel Xeon).", "r²SCAN+rVV10 single point on a slab in our DFT code, with a search for lower electronic states, 2 runs (128 to 142 atoms): 196 to 607 s each on 16 vCPUs (AMD EPYC, Intel Xeon).", "optB88-vdW single point on a slab in our DFT code, with a search for lower electronic states, 2 runs (128 to 142 atoms): 63 to 103 s each on 16 vCPUs (AMD EPYC, Intel Xeon).", "RPBE single point on a slab in our DFT code, with a search for lower electronic states, 2 runs (128 to 142 atoms): 44 to 84 s each on 16 vCPUs (AMD EPYC, Intel Xeon).", "searches for saddles and their ends with a learned potential, and not DFT (142 atoms): 34 s on one shared H100.", "rev-vdW-DF2 relaxation of a held top in our DFT code, with the learned potential PET-MAD choosing the steps (142 atoms): 109 s on 16 vCPUs (AMD EPYC).", "rev-vdW-DF2 force constants of an adsorbate by finite differences in our DFT code, 3 runs (142 atoms): 1,402 to 2,890 s each on 16 vCPUs (Intel Xeon)."]}